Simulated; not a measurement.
{"material": "amorphous Ga₀.₈B₀.₂O₁.₀₉N₀.₂₇ on 4H-SiC", "family": "amorphous insulators on GaN and silicon carbide", "design": {"channel": "4H-SiC", "host": "Ga", "guest": "B", "share": 0.2, "nitrogen": 0.2}, "what": "one periodic stack of amorphous Ga₀.₈B₀.₂O₁.₀₉N₀.₂₇ and 4H-SiC(0001), with two interfaces", "formula": "Ga40B10C120H24N16O63Si120", "method": "Quenched from the melt with the learned potential PET-MAD, and partly relaxed in r²SCAN with the channel's inner planes held. The barriers use this stack's line-up, HSE06 edges for the channel, and dielectric-dependent PBE0 edges for the vibrating glass. The channel is two mirrored halves, whose backs are capped with hydrogen and face each other across a gap.", "check_against_measurements": {"summary": "Barriers for holes were compared with 18 photoemission values from three groups, mostly of simple oxides on GaN. A change of insulator within one group's values was 0.63 eV off, against 1.03 eV for predicting no change, but among the metal oxides alone it was hardly better than predicting no change. Barriers for electrons failed the same check (1.6 eV off, no better than no change), and oxynitrides, the interface's own dipole and the other properties are unchecked.", "properties": {"barrier for holes": {"bar": "missed, with an error in a change of 0.63 eV, where 0.5 was allowed and predicting no change gives 1.03", "least_change_taken_as_resolved": "0.65 eV"}}, "failed": {"barrier for electrons": "an error in a change of 1.63 eV, against a bar of 0.50 and 1.60 for predicting no change"}}, "known_limit": "Against 12 measured cases on GaN and SiC, ten of this method's conduction edges were within about 0.8 eV, as often high as low. MgO's was about 3 eV too low, and that of an oxide of Al and Ti 1.5 eV too high. So a change in the barrier for electrons between insulators was no better than predicting none.", "caveats": ["By our own rule, a cell is partly crystallised if its cations' strongest Bragg peak is over half a perfect crystal's. Glassy ones have 0.15 to 0.4 of it, and some lie between.", "The hybrid's gaps of these glasses can miss those of real films by about 2 eV either way. Silica's is 9.9 eV against a measured 8.9 (Afanas'ev and Stesmans, 2000), and MgO's barriers on GaN are 2.3 eV for holes and 0.1 for electrons, against a measured 1.2 and 2.8 (Supardan and colleagues, 2019)."], "quench_ps": 13.8, "partly_crystallised": false, "strongest_bragg_peak_of_the_cations": 0.382, "barriers_ev": {"electrons": -0.432, "holes": 1.623}, "r2scan_gap_at_one_k_point_ev": 2.138, "largest_force_left_ev_angstrom": 0.035, "structure_from_learned_potential": {"lattice_angstrom": [[9.228, 5.328, 0.0], [-9.228, 5.328, 0.0], [0.0, 0.0, 45.837]], "sites_fractional": [["Si", 0.0033, 0.5, 0.5966], ["Si", 0.1693, 0.8348, 0.5982], ["Si", 0.0026, 0.9989, 0.5984], ["Si", 0.1688, 0.3413, 0.598], ["Si", 0.3392, 0.676, 0.598], ["Si", 0.3379, 0.1712, 0.5996], ["Si", 0.5038, 0.5025, 0.5982], ["Si", 0.6682, 0.8364, 0.5975], ["Si", 0.5068, 0.0049, 0.5985], ["Si", 0.6669, 0.335, 0.5988], ["Si", 0.8344, 0.6665, 0.5971], ["Si", 0.8382, 0.1706, 0.597], ["C", 0.1694, 0.6693, 0.5841], ["C", 0.3359, 0.0026, 0.5854], ["C", 0.1684, 0.1706, 0.5863], ["C", 0.3378, 0.5053, 0.5851], ["C", 0.5041, 0.8377, 0.5835], ["C", 0.5014, 0.3363, 0.5841], ["C", 0.6684, 0.6683, 0.5842], ["C", 0.8371, 0.0012, 0.584], ["C", 0.671, 0.1712, 0.5841], ["C", 0.8362, 0.5008, 0.5846], ["C", 0.0028, 0.8341, 0.5844], ["C", 0.0038, 0.3362, 0.5829], ["Si", 0.1673, 0.6674, 0.5429], ["Si", 0.3339, 0.0006, 0.5437], ["Si", 0.1668, 0.1675, 0.5438], ["Si", 0.3343, 0.5009, 0.5433], ["Si", 0.5007, 0.8342, 0.5428], ["Si", 0.5, 0.3336, 0.5432], ["Si", 0.6665, 0.6667, 0.5429], ["Si", 0.8339, 0.0, 0.543], ["Si", 0.6671, 0.1674, 0.5432], ["Si", 0.8336, 0.4997, 0.5431], ["Si", 0.0005, 0.8336, 0.543], ["Si", 0.0006, 0.3336, 0.5424], ["C", 0.1667, 0.5, 0.5293], ["C", 0.3333, 0.8333, 0.5293], ["C", 0.1667, 1.0, 0.5293], ["C", 0.3333, 0.3333, 0.5293], ["C", 0.5, 0.6667, 0.5293], ["C", 0.5, 0.1667, 0.5293], ["C", 0.6667, 0.5, 0.5293], ["C", 0.8333, 0.8333, 0.5293], ["C", 0.6667, 1.0, 0.5293], ["C", 0.8333, 0.3333, 0.5293], ["C", 0.0, 0.6667, 0.5293], ["C", 0.0, 0.1667, 0.5293], ["Si", 0.1667, 0.5, 0.488], ["Si", 0.3333, 0.8333, 0.488], ["Si", 0.1667, 1.0, 0.488], ["Si", 0.3333, 0.3333, 0.488], ["Si", 0.5, 0.6667, 0.488], ["Si", 0.5, 0.1667, 0.488], ["Si", 0.6667, 0.5, 0.488], ["Si", 0.8333, 0.8333, 0.488], ["Si", 0.6667, 1.0, 0.488], ["Si", 0.8333, 0.3333, 0.488], ["Si", 0.0, 0.6667, 0.488], ["Si", 0.0, 0.1667, 0.488], ["C", 0.1667, 0.6667, 0.4742], ["C", 0.3333, 0.0, 0.4742], ["C", 0.1667, 0.1667, 0.4742], ["C", 0.3333, 0.5, 0.4742], ["C", 0.5, 0.8333, 0.4742], ["C", 0.5, 0.3333, 0.4742], ["C", 0.6667, 0.6667, 0.4742], ["C", 0.8333, 0.0, 0.4742], ["C", 0.6667, 0.1667, 0.4742], ["C", 0.8333, 0.5, 0.4742], ["C", 0.0, 0.8333, 0.4742], ["C", 0.0, 0.3333, 0.4742], ["Si", 0.1667, 0.6667, 0.4331], ["Si", 0.3333, 0.0, 0.4331], ["Si", 0.1667, 0.1667, 0.4331], ["Si", 0.3333, 0.5, 0.4331], ["Si", 0.5, 0.8333, 0.4331], ["Si", 0.5, 0.3333, 0.4331], ["Si", 0.6667, 0.6667, 0.4331], ["Si", 0.8333, 0.0, 0.4331], ["Si", 0.6667, 0.1667, 0.4331], ["Si", 0.8333, 0.5, 0.4331], ["Si", 0.0, 0.8333, 0.4331], ["Si", 0.0, 0.3333, 0.4331], ["C", 1.0, 0.5, 0.4195], ["C", 0.1667, 0.8333, 0.4195], ["C", 0.0, 0.0, 0.4195], ["C", 0.1667, 0.3333, 0.4195], ["C", 0.3333, 0.6667, 0.4195], ["C", 0.3333, 0.1667, 0.4195], ["C", 0.5, 0.5, 0.4195], ["C", 0.6667, 0.8333, 0.4195], ["C", 0.5, 1.0, 0.4195], ["C", 0.6667, 0.3333, 0.4195], ["C", 0.8333, 0.6667, 0.4195], ["C", 0.8333, 0.1667, 0.4195], ["Si", 1.0, 0.5, 0.3781], ["Si", 0.1667, 0.8333, 0.3781], ["Si", 0.0, 0.0, 0.3781], ["Si", 0.1667, 0.3333, 0.3781], ["Si", 0.3333, 0.6667, 0.3781], ["Si", 0.3333, 0.1667, 0.3781], ["Si", 0.5, 0.5, 0.3781], ["Si", 0.6667, 0.8333, 0.3781], ["Si", 0.5, 1.0, 0.3781], ["Si", 0.6667, 0.3333, 0.3781], ["Si", 0.8333, 0.6667, 0.3781], ["Si", 0.8333, 0.1667, 0.3781], ["C", 0.1667, 0.6667, 0.3644], ["C", 0.3333, 0.0, 0.3644], ["C", 0.1667, 0.1667, 0.3644], ["C", 0.3333, 0.5, 0.3644], ["C", 0.5, 0.8333, 0.3644], ["C", 0.5, 0.3333, 0.3644], ["C", 0.6667, 0.6667, 0.3644], ["C", 0.8333, 0.0, 0.3644], ["C", 0.6667, 0.1667, 0.3644], ["C", 0.8333, 0.5, 0.3644], ["C", 0.0, 0.8333, 0.3644], ["C", 0.0, 0.3333, 0.3644], ["H", 0.1667, 0.6667, 0.341], ["H", 0.3333, 0.0, 0.341], ["H", 0.1667, 0.1667, 0.341], ["H", 0.3333, 0.5, 0.341], ["H", 0.5, 0.8333, 0.341], ["H", 0.5, 0.3333, 0.341], ["H", 0.6667, 0.6667, 0.341], ["H", 0.8333, 0.0, 0.341], ["H", 0.6667, 0.1667, 0.341], ["H", 0.8333, 0.5, 0.341], ["H", 0.0, 0.8333, 0.341], ["H", 0.0, 0.3333, 0.341], ["Si", 0.9945, 0.5127, 0.9983], ["Si", 0.1651, 0.8308, 0.0014], ["Si", 0.9939, 0.9987, 0.999], ["Si", 0.1646, 0.3345, 0.9988], ["Si", 0.3392, 0.6726, 0.9992], ["Si", 0.3248, 0.166, 0.0005], ["Si", 0.5001, 0.5002, 0.9971], ["Si", 0.6584, 0.8342, 0.9994], ["Si", 0.4973, 0.006, 0.0006], ["Si", 0.6667, 0.3351, 0.0009], ["Si", 0.8267, 0.6658, 0.0031], ["Si", 0.8304, 0.1656, 0.9997], ["C", 0.1685, 0.6667, 0.0131], ["C", 0.3287, 0.0008, 0.0138], ["C", 0.1604, 0.1661, 0.0139], ["C", 0.3346, 0.5024, 0.0121], ["C", 0.4974, 0.8388, 0.0143], ["C", 0.4964, 0.3329, 0.0126], ["C", 0.66, 0.6676, 0.0136], ["C", 0.8291, 0.999, 0.0135], ["C", 0.6655, 0.1678, 0.0141], ["C", 0.8293, 0.5005, 0.0155], ["C", 0.999, 0.8336, 0.0134], ["C", 0.9969, 0.339, 0.011], ["Si", 0.167, 0.666, 0.0547], ["Si", 0.3325, 0.0001, 0.0552], ["Si", 0.1653, 0.1665, 0.0548], ["Si", 0.3341, 0.5006, 0.054], ["Si", 0.4998, 0.8344, 0.055], ["Si", 0.4993, 0.3339, 0.0545], ["Si", 0.6643, 0.6663, 0.0548], ["Si", 0.8326, 0.9998, 0.0547], ["Si", 0.6667, 0.1666, 0.0551], ["Si", 0.8329, 0.4995, 0.0556], ["Si", 0.0003, 0.8339, 0.055], ["Si", 0.9995, 0.3348, 0.0537], ["C", 0.1667, 0.5, 0.0685], ["C", 0.3333, 0.8333, 0.0685], ["C", 0.1667, 1.0, 0.0685], ["C", 0.3333, 0.3333, 0.0685], ["C", 0.5, 0.6667, 0.0685], ["C", 0.5, 0.1667, 0.0685], ["C", 0.6667, 0.5, 0.0685], ["C", 0.8333, 0.8333, 0.0685], ["C", 0.6667, 1.0, 0.0685], ["C", 0.8333, 0.3333, 0.0685], ["C", 0.0, 0.6667, 0.0685], ["C", 0.0, 0.1667, 0.0685], ["Si", 0.1667, 0.5, 0.1099], ["Si", 0.3333, 0.8333, 0.1099], ["Si", 0.1667, 1.0, 0.1099], ["Si", 0.3333, 0.3333, 0.1099], ["Si", 0.5, 0.6667, 0.1099], ["Si", 0.5, 0.1667, 0.1099], ["Si", 0.6667, 0.5, 0.1099], ["Si", 0.8333, 0.8333, 0.1099], ["Si", 0.6667, 1.0, 0.1099], ["Si", 0.8333, 0.3333, 0.1099], ["Si", 0.0, 0.6667, 0.1099], ["Si", 0.0, 0.1667, 0.1099], ["C", 0.1667, 0.6667, 0.1236], ["C", 0.3333, 0.0, 0.1236], ["C", 0.1667, 0.1667, 0.1236], ["C", 0.3333, 0.5, 0.1236], ["C", 0.5, 0.8333, 0.1236], ["C", 0.5, 0.3333, 0.1236], ["C", 0.6667, 0.6667, 0.1236], ["C", 0.8333, 0.0, 0.1236], ["C", 0.6667, 0.1667, 0.1236], ["C", 0.8333, 0.5, 0.1236], ["C", 0.0, 0.8333, 0.1236], ["C", 0.0, 0.3333, 0.1236], ["Si", 0.1667, 0.6667, 0.1648], ["Si", 0.3333, 0.0, 0.1648], ["Si", 0.1667, 0.1667, 0.1648], ["Si", 0.3333, 0.5, 0.1648], ["Si", 0.5, 0.8333, 0.1648], ["Si", 0.5, 0.3333, 0.1648], ["Si", 0.6667, 0.6667, 0.1648], ["Si", 0.8333, 0.0, 0.1648], ["Si", 0.6667, 0.1667, 0.1648], ["Si", 0.8333, 0.5, 0.1648], ["Si", 0.0, 0.8333, 0.1648], ["Si", 0.0, 0.3333, 0.1648], ["C", 1.0, 0.5, 0.1784], ["C", 0.1667, 0.8333, 0.1784], ["C", 0.0, 0.0, 0.1784], ["C", 0.1667, 0.3333, 0.1784], ["C", 0.3333, 0.6667, 0.1784], ["C", 0.3333, 0.1667, 0.1784], ["C", 0.5, 0.5, 0.1784], ["C", 0.6667, 0.8333, 0.1784], ["C", 0.5, 1.0, 0.1784], ["C", 0.6667, 0.3333, 0.1784], ["C", 0.8333, 0.6667, 0.1784], ["C", 0.8333, 0.1667, 0.1784], ["Si", 1.0, 0.5, 0.2197], ["Si", 0.1667, 0.8333, 0.2197], ["Si", 0.0, 0.0, 0.2197], ["Si", 0.1667, 0.3333, 0.2197], ["Si", 0.3333, 0.6667, 0.2197], ["Si", 0.3333, 0.1667, 0.2197], ["Si", 0.5, 0.5, 0.2197], ["Si", 0.6667, 0.8333, 0.2197], ["Si", 0.5, 1.0, 0.2197], ["Si", 0.6667, 0.3333, 0.2197], ["Si", 0.8333, 0.6667, 0.2197], ["Si", 0.8333, 0.1667, 0.2197], ["C", 0.1667, 0.6667, 0.2335], ["C", 0.3333, 0.0, 0.2335], ["C", 0.1667, 0.1667, 0.2335], ["C", 0.3333, 0.5, 0.2335], ["C", 0.5, 0.8333, 0.2335], ["C", 0.5, 0.3333, 0.2335], ["C", 0.6667, 0.6667, 0.2335], ["C", 0.8333, 0.0, 0.2335], ["C", 0.6667, 0.1667, 0.2335], ["C", 0.8333, 0.5, 0.2335], ["C", 0.0, 0.8333, 0.2335], ["C", 0.0, 0.3333, 0.2335], ["H", 0.1667, 0.6667, 0.2568], ["H", 0.3333, 0.0, 0.2568], ["H", 0.1667, 0.1667, 0.2568], ["H", 0.3333, 0.5, 0.2568], ["H", 0.5, 0.8333, 0.2568], ["H", 0.5, 0.3333, 0.2568], ["H", 0.6667, 0.6667, 0.2568], ["H", 0.8333, 0.0, 0.2568], ["H", 0.6667, 0.1667, 0.2568], ["H", 0.8333, 0.5, 0.2568], ["H", 0.0, 0.8333, 0.2568], ["H", 0.0, 0.3333, 0.2568], ["O", 0.048, 0.024, 0.7127], ["O", 0.9362, 0.5911, 0.801], ["N", 0.55, 0.0179, 0.7466], ["O", 0.3682, 0.7013, 0.9634], ["B", 0.4995, 0.7898, 0.9483], ["O", 0.6578, 0.3418, 0.6337], ["O", 0.5625, 0.5196, 0.8819], ["N", 0.3244, 0.9866, 0.9042], ["N", 0.7584, 0.0093, 0.6854], ["O", 0.0242, 0.8937, 0.8844], ["O", 0.8141, 0.1475, 0.9636], ["Ga", 0.4624, 0.027, 0.7082], ["Ga", 0.2232, 0.0179, 0.8708], ["O", 0.5882, 0.9676, 0.8538], ["Ga", 0.2427, 0.7385, 0.6625], ["N", 0.8363, 0.358, 0.6983], ["B", 0.8585, 0.5784, 0.9508], ["Ga", 0.0154, 0.5274, 0.6994], ["O", 0.6456, 0.4269, 0.6892], ["Ga", 0.3085, 0.7893, 0.9012], ["O", 0.1803, 0.2432, 0.7363], ["Ga", 0.7328, 0.6822, 0.7558], ["O", 0.9041, 0.7061, 0.7436], ["O", 0.1726, 0.8877, 0.8365], ["B", 0.2293, 0.5751, 0.8546], ["O", 0.0781, 0.5545, 0.7407], ["O", 0.6905, 0.3632, 0.7703], ["O", 0.427, 0.2144, 0.7382], ["O", 0.0211, 0.2071, 0.8021], ["N", 0.7607, 0.9961, 0.8004], ["N", 0.1713, 0.5252, 0.6753], ["O", 0.513, 0.5075, 0.6355], ["O", 0.8584, 0.1744, 0.632], ["O", 0.6322, 0.4622, 0.8253], ["O", 0.9754, 0.987, 0.9638], ["O", 0.1104, 0.5658, 0.8421], ["N", 0.6747, 0.842, 0.6354], ["Ga", 0.3179, 0.3337, 0.9414], ["Ga", 0.9639, 0.6945, 0.8978], ["Ga", 0.7063, 0.6062, 0.8541], ["O", 0.8891, 0.6294, 0.86], ["Ga", 0.6515, 0.9991, 0.8935], ["O", 0.1725, 0.3261, 0.9641], ["O", 0.8842, 0.1699, 0.7447], ["B", 0.5768, 0.5131, 0.8028], ["N", 0.1208, 0.6941, 0.9164], ["Ga", 0.622, 0.8515, 0.8258], ["O", 0.5173, 0.0075, 0.6333], ["Ga", 0.5013, 0.3233, 0.655], ["Ga", 0.253, 0.9696, 0.8009], ["O", 0.1703, 0.378, 0.6345], ["O", 0.4547, 0.0774, 0.8002], ["O", 0.6848, 0.3397, 0.9655], ["O", 0.0444, 0.2344, 0.6933], ["Ga", 0.5698, 0.1187, 0.8353], ["Ga", 0.357, 0.8493, 0.7527], ["Ga", 0.7663, 0.4114, 0.8067], ["B", 0.1116, 0.4583, 0.6469], ["Ga", 0.6838, 0.1912, 0.9452], ["B", 0.2113, 0.566, 0.7502], ["Ga", 0.8184, 0.9684, 0.9437], ["O", 0.278, 0.94, 0.7263], ["O", 0.4851, 0.8322, 0.9202], ["O", 0.4523, 0.7321, 0.8072], ["B", 0.694, 0.3257, 0.6914], ["O", 0.1814, 0.8264, 0.964], ["O", 0.3074, 0.1528, 0.9641], ["O", 0.1672, 0.0448, 0.779], ["B", 0.0909, 0.1716, 0.7121], ["O", 0.193, 0.467, 0.7726], ["N", 0.6646, 0.171, 0.906], ["O", 0.4929, 0.0312, 0.9644], ["O", 0.0697, 0.7083, 0.6833], ["B", 0.1012, 0.6887, 0.9466], ["Ga", 0.3436, 0.5384, 0.8049], ["Ga", 0.0185, 0.6666, 0.7649], ["O", 0.2282, 0.1974, 0.8621], ["O", 0.4652, 0.2985, 0.9185], ["Ga", 0.7163, 0.9994, 0.7606], ["O", 0.8059, 0.6475, 0.9681], ["Ga", 0.8369, 0.9061, 0.7078], ["O", 0.414, 0.8663, 0.6837], ["O", 0.6769, 0.6473, 0.7933], ["O", 0.9332, 0.0856, 0.8437], ["O", 0.8269, 0.6657, 0.6331], ["Ga", 0.5728, 0.914, 0.6594], ["O", 0.1554, 0.8229, 0.6347], ["N", 0.8047, 0.977, 0.9043], ["O", 0.9957, 0.9803, 0.635], ["O", 0.5767, 0.1856, 0.6864], ["O", 0.5531, 0.5469, 0.7374], ["N", 0.6382, 0.8366, 0.962], ["Ga", 0.5152, 0.6933, 0.7248], ["Ga", 0.8555, 0.0198, 0.6496], ["Ga", 0.4988, 0.172, 0.8959], ["O", 0.3448, 0.1841, 0.6348], ["Ga", 0.043, 0.6859, 0.8341], ["O", 0.7503, 0.2654, 0.8282], ["Ga", 0.3316, 0.4903, 0.673], ["O", 0.3254, 0.6813, 0.8719], ["N", 0.3459, 0.6772, 0.7401], ["Ga", 0.5473, 0.181, 0.7652], ["Ga", 0.6123, 0.4879, 0.9215], ["O", 0.5111, 0.6545, 0.6839], ["N", 0.7062, 0.8359, 0.7394], ["Ga", 0.6658, 0.6803, 0.6558], ["O", 0.4347, 0.4367, 0.7963], ["B", 0.892, 0.0879, 0.814], ["Ga", 0.9844, 0.7832, 0.6579], ["Ga", 0.4936, 0.3829, 0.717], ["Ga", 0.3595, 0.4066, 0.8754], ["N", 0.9856, 0.5682, 0.9626], ["Ga", 0.1201, 0.2541, 0.8401], ["O", 0.732, 0.7897, 0.8491], ["O", 0.3712, 0.3473, 0.6846], ["Ga", 0.0621, 0.2663, 0.7638], ["O", 0.2063, 0.7959, 0.7798], ["N", 0.8094, 0.5641, 0.9211], ["O", 0.4414, 0.146, 0.8573], ["O", 0.3441, 0.6928, 0.6334], ["N", 0.261, 0.4566, 0.8441], ["O", 0.0189, 0.4913, 0.6327], ["Ga", 0.856, 0.1966, 0.7025], ["O", 0.2809, 0.4061, 0.9094], ["Ga", 0.2199, 0.0696, 0.7412], ["Ga", 0.3189, 0.0057, 0.9446], ["Ga", 0.8812, 0.9349, 0.8733], ["O", 0.8316, 0.7738, 0.6811], ["O", 0.4961, 0.4847, 0.9604]]}, "structure_after_r2scan": {"lattice_angstrom": [[9.228, 5.328, 0.0], [-9.228, 5.328, 0.0], [0.0, 0.0, 45.837]], "sites_fractional": [["Si", 0.0034, 0.4982, 0.5966], ["Si", 0.1683, 0.8326, 0.5982], ["Si", 0.0028, 0.9974, 0.5983], ["Si", 0.1683, 0.3385, 0.5977], ["Si", 0.3381, 0.6737, 0.5977], ["Si", 0.3373, 0.1693, 0.5994], ["Si", 0.5032, 0.5005, 0.5978], ["Si", 0.6677, 0.8353, 0.5975], ["Si", 0.5057, 0.0029, 0.5985], ["Si", 0.6671, 0.3328, 0.5986], ["Si", 0.834, 0.6648, 0.5968], ["Si", 0.8378, 0.1686, 0.5971], ["C", 0.1687, 0.6677, 0.584], ["C", 0.3352, 0.0008, 0.5855], ["C", 0.1683, 0.1687, 0.586], ["C", 0.3372, 0.5033, 0.585], ["C", 0.5033, 0.8361, 0.5835], ["C", 0.5015, 0.3347, 0.584], ["C", 0.668, 0.6672, 0.5843], ["C", 0.8368, 0.9998, 0.584], ["C", 0.6705, 0.1691, 0.5842], ["C", 0.8362, 0.4993, 0.5846], ["C", 0.0024, 0.8325, 0.5843], ["C", 0.003, 0.3341, 0.583], ["Si", 0.1671, 0.6671, 0.5429], ["Si", 0.3337, 0.0001, 0.5437], ["Si", 0.1667, 0.1672, 0.5436], ["Si", 0.3342, 0.5005, 0.5432], ["Si", 0.5007, 0.834, 0.5429], ["Si", 0.5, 0.3333, 0.5431], ["Si", 0.6664, 0.6666, 0.5429], ["Si", 0.8338, 0.9998, 0.543], ["Si", 0.6672, 0.1671, 0.5432], ["Si", 0.8338, 0.4994, 0.5431], ["Si", 0.0005, 0.8332, 0.543], ["Si", 0.0004, 0.3332, 0.5424], ["C", 0.1667, 0.5, 0.5293], ["C", 0.3333, 0.8333, 0.5293], ["C", 0.1667, 1.0, 0.5293], ["C", 0.3333, 0.3333, 0.5293], ["C", 0.5, 0.6667, 0.5293], ["C", 0.5, 0.1667, 0.5293], ["C", 0.6667, 0.5, 0.5293], ["C", 0.8333, 0.8333, 0.5293], ["C", 0.6667, 1.0, 0.5293], ["C", 0.8333, 0.3333, 0.5293], ["C", 0.0, 0.6667, 0.5293], ["C", 0.0, 0.1667, 0.5293], ["Si", 0.1667, 0.5, 0.488], ["Si", 0.3333, 0.8333, 0.488], ["Si", 0.1667, 1.0, 0.488], ["Si", 0.3333, 0.3333, 0.488], ["Si", 0.5, 0.6667, 0.488], ["Si", 0.5, 0.1667, 0.488], ["Si", 0.6667, 0.5, 0.488], ["Si", 0.8333, 0.8333, 0.488], ["Si", 0.6667, 1.0, 0.488], ["Si", 0.8333, 0.3333, 0.488], ["Si", 0.0, 0.6667, 0.488], ["Si", 0.0, 0.1667, 0.488], ["C", 0.1667, 0.6667, 0.4742], ["C", 0.3333, 0.0, 0.4742], ["C", 0.1667, 0.1667, 0.4742], ["C", 0.3333, 0.5, 0.4742], ["C", 0.5, 0.8333, 0.4742], ["C", 0.5, 0.3333, 0.4742], ["C", 0.6667, 0.6667, 0.4742], ["C", 0.8333, 0.0, 0.4742], ["C", 0.6667, 0.1667, 0.4742], ["C", 0.8333, 0.5, 0.4742], ["C", 0.0, 0.8333, 0.4742], ["C", 0.0, 0.3333, 0.4742], ["Si", 0.1667, 0.6667, 0.4331], ["Si", 0.3333, 0.0, 0.4331], ["Si", 0.1667, 0.1667, 0.4331], ["Si", 0.3333, 0.5, 0.4331], ["Si", 0.5, 0.8333, 0.4331], ["Si", 0.5, 0.3333, 0.4331], ["Si", 0.6667, 0.6667, 0.4331], ["Si", 0.8333, 0.0, 0.4331], ["Si", 0.6667, 0.1667, 0.4331], ["Si", 0.8333, 0.5, 0.4331], ["Si", 0.0, 0.8333, 0.4331], ["Si", 0.0, 0.3333, 0.4331], ["C", 1.0, 0.5, 0.4195], ["C", 0.1667, 0.8333, 0.4195], ["C", 0.0, 0.0, 0.4195], ["C", 0.1667, 0.3333, 0.4195], ["C", 0.3333, 0.6667, 0.4195], ["C", 0.3333, 0.1667, 0.4195], ["C", 0.5, 0.5, 0.4195], ["C", 0.6667, 0.8333, 0.4195], ["C", 0.5, 1.0, 0.4195], ["C", 0.6667, 0.3333, 0.4195], ["C", 0.8333, 0.6667, 0.4195], ["C", 0.8333, 0.1667, 0.4195], ["Si", 1.0, 0.5, 0.3781], ["Si", 0.1667, 0.8333, 0.3781], ["Si", 0.0, 0.0, 0.3781], ["Si", 0.1667, 0.3333, 0.3781], ["Si", 0.3333, 0.6667, 0.3781], ["Si", 0.3333, 0.1667, 0.3781], ["Si", 0.5, 0.5, 0.3781], ["Si", 0.6667, 0.8333, 0.3781], ["Si", 0.5, 1.0, 0.3781], ["Si", 0.6667, 0.3333, 0.3781], ["Si", 0.8333, 0.6667, 0.3781], ["Si", 0.8333, 0.1667, 0.3781], ["C", 0.1667, 0.6667, 0.3644], ["C", 0.3333, 0.0, 0.3644], ["C", 0.1667, 0.1667, 0.3644], ["C", 0.3333, 0.5, 0.3644], ["C", 0.5, 0.8333, 0.3644], ["C", 0.5, 0.3333, 0.3644], ["C", 0.6667, 0.6667, 0.3644], ["C", 0.8333, 0.0, 0.3644], ["C", 0.6667, 0.1667, 0.3644], ["C", 0.8333, 0.5, 0.3644], ["C", 0.0, 0.8333, 0.3644], ["C", 0.0, 0.3333, 0.3644], ["H", 0.1667, 0.6667, 0.341], ["H", 0.3333, 0.0, 0.341], ["H", 0.1667, 0.1667, 0.341], ["H", 0.3333, 0.5, 0.341], ["H", 0.5, 0.8333, 0.341], ["H", 0.5, 0.3333, 0.341], ["H", 0.6667, 0.6667, 0.341], ["H", 0.8333, 0.0, 0.341], ["H", 0.6667, 0.1667, 0.341], ["H", 0.8333, 0.5, 0.341], ["H", 0.0, 0.8333, 0.341], ["H", 0.0, 0.3333, 0.341], ["Si", 0.9943, 0.5089, 0.999], ["Si", 0.1642, 0.8276, 0.0014], ["Si", 0.9942, 0.9965, 0.9993], ["Si", 0.164, 0.3319, 0.9991], ["Si", 0.3388, 0.6694, 0.9995], ["Si", 0.3241, 0.1622, 0.0006], ["Si", 0.4987, 0.4957, 0.9971], ["Si", 0.6585, 0.8314, 0.9997], ["Si", 0.4971, 0.0031, 0.0007], ["Si", 0.6669, 0.3322, 0.0009], ["Si", 0.8263, 0.6629, 0.0027], ["Si", 0.8308, 0.1631, 0.9998], ["C", 0.1685, 0.6643, 0.0134], ["C", 0.3283, 0.9978, 0.0138], ["C", 0.1606, 0.1639, 0.014], ["C", 0.3342, 0.4997, 0.0122], ["C", 0.4972, 0.8365, 0.0144], ["C", 0.4962, 0.3296, 0.0125], ["C", 0.6597, 0.6646, 0.0134], ["C", 0.8293, 0.9969, 0.0137], ["C", 0.6656, 0.1654, 0.014], ["C", 0.8286, 0.4981, 0.0156], ["C", 0.9984, 0.8309, 0.0133], ["C", 0.9966, 0.3362, 0.0113], ["Si", 0.1672, 0.6656, 0.0548], ["Si", 0.3323, 0.9995, 0.0552], ["Si", 0.1653, 0.166, 0.0548], ["Si", 0.3341, 0.5002, 0.0541], ["Si", 0.4997, 0.8341, 0.0551], ["Si", 0.4992, 0.3332, 0.0544], ["Si", 0.6642, 0.6657, 0.0547], ["Si", 0.8325, 0.9994, 0.0547], ["Si", 0.6667, 0.1662, 0.0551], ["Si", 0.8326, 0.499, 0.0557], ["Si", 0.0001, 0.8333, 0.0549], ["Si", 0.9993, 0.3342, 0.0539], ["C", 0.1667, 0.5, 0.0685], ["C", 0.3333, 0.8333, 0.0685], ["C", 0.1667, 1.0, 0.0685], ["C", 0.3333, 0.3333, 0.0685], ["C", 0.5, 0.6667, 0.0685], ["C", 0.5, 0.1667, 0.0685], ["C", 0.6667, 0.5, 0.0685], ["C", 0.8333, 0.8333, 0.0685], ["C", 0.6667, 1.0, 0.0685], ["C", 0.8333, 0.3333, 0.0685], ["C", 0.0, 0.6667, 0.0685], ["C", 0.0, 0.1667, 0.0685], ["Si", 0.1667, 0.5, 0.1099], ["Si", 0.3333, 0.8333, 0.1099], ["Si", 0.1667, 1.0, 0.1099], ["Si", 0.3333, 0.3333, 0.1099], ["Si", 0.5, 0.6667, 0.1099], ["Si", 0.5, 0.1667, 0.1099], ["Si", 0.6667, 0.5, 0.1099], ["Si", 0.8333, 0.8333, 0.1099], ["Si", 0.6667, 1.0, 0.1099], ["Si", 0.8333, 0.3333, 0.1099], ["Si", 0.0, 0.6667, 0.1099], ["Si", 0.0, 0.1667, 0.1099], ["C", 0.1667, 0.6667, 0.1236], ["C", 0.3333, 0.0, 0.1236], ["C", 0.1667, 0.1667, 0.1236], ["C", 0.3333, 0.5, 0.1236], ["C", 0.5, 0.8333, 0.1236], ["C", 0.5, 0.3333, 0.1236], ["C", 0.6667, 0.6667, 0.1236], ["C", 0.8333, 0.0, 0.1236], ["C", 0.6667, 0.1667, 0.1236], ["C", 0.8333, 0.5, 0.1236], ["C", 0.0, 0.8333, 0.1236], ["C", 0.0, 0.3333, 0.1236], ["Si", 0.1667, 0.6667, 0.1648], ["Si", 0.3333, 0.0, 0.1648], ["Si", 0.1667, 0.1667, 0.1648], ["Si", 0.3333, 0.5, 0.1648], ["Si", 0.5, 0.8333, 0.1648], ["Si", 0.5, 0.3333, 0.1648], ["Si", 0.6667, 0.6667, 0.1648], ["Si", 0.8333, 0.0, 0.1648], ["Si", 0.6667, 0.1667, 0.1648], ["Si", 0.8333, 0.5, 0.1648], ["Si", 0.0, 0.8333, 0.1648], ["Si", 0.0, 0.3333, 0.1648], ["C", 1.0, 0.5, 0.1784], ["C", 0.1667, 0.8333, 0.1784], ["C", 0.0, 0.0, 0.1784], ["C", 0.1667, 0.3333, 0.1784], ["C", 0.3333, 0.6667, 0.1784], ["C", 0.3333, 0.1667, 0.1784], ["C", 0.5, 0.5, 0.1784], ["C", 0.6667, 0.8333, 0.1784], ["C", 0.5, 1.0, 0.1784], ["C", 0.6667, 0.3333, 0.1784], ["C", 0.8333, 0.6667, 0.1784], ["C", 0.8333, 0.1667, 0.1784], ["Si", 1.0, 0.5, 0.2197], ["Si", 0.1667, 0.8333, 0.2197], ["Si", 0.0, 0.0, 0.2197], ["Si", 0.1667, 0.3333, 0.2197], ["Si", 0.3333, 0.6667, 0.2197], ["Si", 0.3333, 0.1667, 0.2197], ["Si", 0.5, 0.5, 0.2197], ["Si", 0.6667, 0.8333, 0.2197], ["Si", 0.5, 1.0, 0.2197], ["Si", 0.6667, 0.3333, 0.2197], ["Si", 0.8333, 0.6667, 0.2197], ["Si", 0.8333, 0.1667, 0.2197], ["C", 0.1667, 0.6667, 0.2335], ["C", 0.3333, 0.0, 0.2335], ["C", 0.1667, 0.1667, 0.2335], ["C", 0.3333, 0.5, 0.2335], ["C", 0.5, 0.8333, 0.2335], ["C", 0.5, 0.3333, 0.2335], ["C", 0.6667, 0.6667, 0.2335], ["C", 0.8333, 0.0, 0.2335], ["C", 0.6667, 0.1667, 0.2335], ["C", 0.8333, 0.5, 0.2335], ["C", 0.0, 0.8333, 0.2335], ["C", 0.0, 0.3333, 0.2335], ["H", 0.1667, 0.6667, 0.2568], ["H", 0.3333, 0.0, 0.2568], ["H", 0.1667, 0.1667, 0.2568], ["H", 0.3333, 0.5, 0.2568], ["H", 0.5, 0.8333, 0.2568], ["H", 0.5, 0.3333, 0.2568], ["H", 0.6667, 0.6667, 0.2568], ["H", 0.8333, 0.0, 0.2568], ["H", 0.6667, 0.1667, 0.2568], ["H", 0.8333, 0.5, 0.2568], ["H", 0.0, 0.8333, 0.2568], ["H", 0.0, 0.3333, 0.2568], ["O", 0.0509, 0.0093, 0.7132], ["O", 0.9377, 0.5646, 0.8016], ["N", 0.5491, 0.9933, 0.7485], ["O", 0.3688, 0.696, 0.9637], ["B", 0.5007, 0.784, 0.9488], ["O", 0.6574, 0.3367, 0.6336], ["O", 0.5586, 0.5005, 0.8826], ["N", 0.3226, 0.9719, 0.9045], ["N", 0.7664, 0.0024, 0.686], ["O", 0.0206, 0.8735, 0.8852], ["O", 0.8151, 0.1437, 0.9636], ["Ga", 0.4608, 0.0059, 0.7106], ["Ga", 0.2192, 0.9965, 0.8715], ["O", 0.5861, 0.9473, 0.8546], ["Ga", 0.2441, 0.7319, 0.6622], ["N", 0.8425, 0.3486, 0.6987], ["B", 0.8547, 0.5667, 0.9513], ["Ga", 0.0196, 0.5182, 0.6996], ["O", 0.6319, 0.3883, 0.689], ["Ga", 0.307, 0.7737, 0.9018], ["O", 0.182, 0.2221, 0.7386], ["Ga", 0.7377, 0.6631, 0.7555], ["O", 0.9093, 0.6851, 0.7443], ["O", 0.1695, 0.8621, 0.8378], ["B", 0.2265, 0.5529, 0.8562], ["O", 0.0825, 0.5356, 0.741], ["O", 0.6848, 0.34, 0.771], ["O", 0.4246, 0.1869, 0.7374], ["O", 0.0212, 0.1836, 0.8029], ["N", 0.7605, 0.9727, 0.8013], ["N", 0.172, 0.5171, 0.6751], ["O", 0.5132, 0.5039, 0.6354], ["O", 0.8557, 0.1696, 0.6323], ["O", 0.6341, 0.4436, 0.8259], ["O", 0.9771, 0.9837, 0.964], ["O", 0.1046, 0.5403, 0.8446], ["N", 0.6746, 0.8416, 0.6357], ["Ga", 0.3103, 0.3183, 0.9424], ["Ga", 0.9608, 0.6738, 0.8985], ["Ga", 0.7033, 0.5847, 0.8552], ["O", 0.8856, 0.6078, 0.8607], ["Ga", 0.6497, 0.9842, 0.8944], ["O", 0.1702, 0.3232, 0.9644], ["O", 0.8833, 0.1529, 0.7461], ["B", 0.5796, 0.4947, 0.803], ["N", 0.1202, 0.6802, 0.917], ["Ga", 0.6212, 0.8314, 0.827], ["O", 0.5136, 0.0037, 0.6335], ["Ga", 0.5019, 0.3245, 0.6538], ["Ga", 0.2497, 0.9425, 0.8022], ["O", 0.169, 0.3717, 0.6343], ["O", 0.4505, 0.0521, 0.8009], ["O", 0.6872, 0.3361, 0.9653], ["O", 0.0522, 0.2266, 0.6959], ["Ga", 0.5675, 0.0962, 0.8357], ["Ga", 0.3596, 0.8248, 0.7549], ["Ga", 0.7643, 0.3894, 0.8072], ["B", 0.1113, 0.4525, 0.6467], ["Ga", 0.683, 0.1847, 0.9453], ["B", 0.2146, 0.5453, 0.7508], ["Ga", 0.8201, 0.9656, 0.9444], ["O", 0.2759, 0.9131, 0.7285], ["O", 0.4854, 0.8223, 0.9203], ["O", 0.4524, 0.7118, 0.8082], ["B", 0.6958, 0.3004, 0.6919], ["O", 0.182, 0.8205, 0.964], ["O", 0.303, 0.1448, 0.9642], ["O", 0.1628, 0.015, 0.7799], ["B", 0.0957, 0.1577, 0.7137], ["O", 0.1934, 0.4473, 0.7736], ["N", 0.6637, 0.158, 0.9062], ["O", 0.493, 0.0276, 0.9644], ["O", 0.07, 0.698, 0.6833], ["B", 0.1013, 0.6806, 0.9472], ["Ga", 0.3434, 0.5182, 0.8063], ["Ga", 0.0213, 0.643, 0.7658], ["O", 0.2264, 0.1751, 0.8622], ["O", 0.4626, 0.2809, 0.9186], ["Ga", 0.717, 0.9774, 0.7616], ["O", 0.8032, 0.6398, 0.9677], ["Ga", 0.8385, 0.8946, 0.7077], ["O", 0.4146, 0.8548, 0.6837], ["O", 0.6808, 0.6269, 0.793], ["O", 0.9311, 0.0642, 0.8446], ["O", 0.8246, 0.6618, 0.6328], ["Ga", 0.5785, 0.9208, 0.6598], ["O", 0.1536, 0.8179, 0.6348], ["N", 0.8052, 0.9654, 0.9049], ["O", 0.9962, 0.9787, 0.6347], ["O", 0.5972, 0.1533, 0.6893], ["O", 0.5599, 0.5272, 0.7367], ["N", 0.6391, 0.834, 0.9624], ["Ga", 0.5197, 0.674, 0.7252], ["Ga", 0.858, 0.0171, 0.6495], ["Ga", 0.497, 0.156, 0.8957], ["O", 0.3447, 0.1828, 0.6346], ["Ga", 0.0395, 0.6602, 0.8353], ["O", 0.7478, 0.2406, 0.8277], ["Ga", 0.3303, 0.4811, 0.6738], ["O", 0.3229, 0.6606, 0.8733], ["N", 0.3495, 0.655, 0.7406], ["Ga", 0.5445, 0.1567, 0.7663], ["Ga", 0.6077, 0.4705, 0.9228], ["O", 0.5125, 0.6417, 0.6843], ["N", 0.7103, 0.8173, 0.7396], ["Ga", 0.665, 0.6793, 0.6553], ["O", 0.4368, 0.4199, 0.7971], ["B", 0.8913, 0.0648, 0.8149], ["Ga", 0.982, 0.769, 0.6579], ["Ga", 0.4891, 0.3591, 0.7173], ["Ga", 0.3572, 0.3825, 0.8761], ["N", 0.985, 0.564, 0.9634], ["Ga", 0.1178, 0.2336, 0.8412], ["O", 0.7289, 0.7684, 0.8505], ["O", 0.3703, 0.3387, 0.6852], ["Ga", 0.0614, 0.2476, 0.7651], ["O", 0.2071, 0.7688, 0.7816], ["N", 0.8052, 0.5468, 0.9216], ["O", 0.4404, 0.1264, 0.8572], ["O", 0.341, 0.6862, 0.6331], ["N", 0.2595, 0.4359, 0.8451], ["O", 0.0201, 0.4888, 0.6327], ["Ga", 0.8616, 0.1871, 0.7041], ["O", 0.2678, 0.3754, 0.909], ["Ga", 0.215, 0.0422, 0.7421], ["Ga", 0.3194, 0.9991, 0.9447], ["Ga", 0.8778, 0.915, 0.8746], ["O", 0.8305, 0.7615, 0.6811], ["O", 0.4917, 0.474, 0.9602]]}, "definitions": "The barrier for holes is the channel's valence edge less the insulator's, and that for electrons is the insulator's conduction edge less the channel's. By our own rule, the glass's valence edge passes over one filled level for every 20 anions, which in oxides usually puts it 0.2 to 0.7 eV under the highest, and with nitrogen can put it further. Its conduction edge passes over up to as many empty levels that are spread over fewer than ten atoms.", "run_times": ["r²SCAN and HSE06 on the channel's crystal (8 atoms): 8 s on 16 vCPUs (Intel Xeon).", "melt, quench and vibrations of the glass with PET-MAD, 6 runs (130 atoms): 2,756 to 4,116 s each on 4 vCPUs (AMD EPYC).", "r²SCAN relaxation of the glass in the DFT code, 6 runs (130 atoms): 317 to 562 s each on 16 vCPUs (Intel Xeon).", "levels of the glass in the DFT code, once with HSE06 and twice with dielectric-dependent PBE0, 6 runs (130 atoms): 560 to 943 s each on 16 vCPUs (Intel Xeon).", "melt and quench of the insulator on the channel with PET-MAD, 10 runs (297 atoms): 691 to 2,737 s each on 16 vCPUs (AMD EPYC, Intel Xeon).", "r²SCAN relaxation of the stack in the DFT code, 10 runs (393 atoms): 170 to 499 s each on 16 vCPUs (Intel Xeon)."]}